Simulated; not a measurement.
{"formula": "ZrGaH", "space_group": "Pnma", "property": "relaxed structure and formation energy", "method": {"name": "r²SCAN", "program": "dft", "known_error": "On compounds other than oxides and halides in our tests, it missed measured formation enthalpies by 0.06 eV per atom and volumes by 1.6% on average. Its competing phases and elements may have used any of our builds. Put on one zero, their energies agreed within 0.13 meV per atom in nine of ten, but about one magnetic run in fifty ended in another state."}, "notes": ["A learned potential took the relaxation's first steps, and DFT finished it. No distortion of lower symmetry was looked for, except any that an order of spins or orbitals brings, so the crystal may be unstable against one.", "The hull is built from a list of measured and predicted phases of these elements, in the same method. Most of those were relaxed by a learned potential and then loosely by DFT, which in a few left the potential's cell as it was.", "In our tests the cohesive energies of 22 transition metals missed by 0.4 eV per atom on average, and a compound carries its elements' errors in proportion.", "The states at the Fermi level are averaged over about 0.1 eV.", "The formation energy leaves out zero-point energy, which matters with so much hydrogen.", "The formation energy is relative to ω-Zr (lower in r²SCAN than its usual form), α-Ga and H₂ molecules.", "Our list of phases has no other structure of this formula, so none was compared."], "structure": {"cell": {"a": 7.182, "b": 3.848, "c": 5.627}, "sites": [["Zr", "4c", 0.1678, 0.25, 0.1113], ["Ga", "4c", 0.0406, 0.25, 0.6247], ["H", "4c", 0.3807, 0.25, 0.4499]], "relaxed_in": "r²SCAN", "before_relaxation": {"source": "a calculated one from the Alexandria database", "space_group": "Pnma", "cell": {"a": 7.194, "b": 3.88, "c": 5.634}, "sites": [["Zr", "4c", 0.1693, 0.25, 0.1136], ["Ga", "4c", 0.0402, 0.25, 0.6275], ["H", "4c", 0.3783, 0.25, 0.4468]]}}, "values": {"formation_energy_eV_per_atom": -0.633, "energy_above_hull_meV_per_atom": 4, "cohesive_energy_eV_per_atom": 4.26, "band_gap_eV": 0.0, "states_at_fermi_level_per_eV_per_atom": 0.14, "unenhanced_sommerfeld_coefficient_mJ_per_K2_per_mol_of_atoms": 0.34, "density_g_per_cm3": 6.92, "volume_Å3_per_atom": 12.96, "magnetic_order": "none", "dimensions_of_bonding": 3, "is_polar": false, "nearest_neighbours_Å": {"Zr–H": 2.09, "Ga–Ga": 2.45}, "neighbours": {"Zr": "4 H (1 at 2.09, 2 at 2.16 and 1 at 2.44 Å), 7 Ga at 2.84 to 3.03 Å and 2 Zr at 3.33 Å", "Ga": "2 Ga at 2.45 Å (103° apart) and 7 Zr at 2.84 to 3.03 Å", "H": "4 Zr (1 at 2.09, 2 at 2.16 and 1 at 2.44 Å) [HZr₄ tetrahedron, uneven bonds, angles 103 to 126°]"}, "lowest_mixture_of_other_formulas": [{"formula": "ZrGa2", "space_group": "Imma", "share_of_atoms": 0.5, "formation_energy_eV_per_atom": -0.642, "structure_is_from": "our own calculations"}, {"formula": "ZrH2", "space_group": "I4/mmm", "share_of_atoms": 0.5, "formation_energy_eV_per_atom": -0.633, "structure_is_from": "the Materials Project"}], "energy_above_that_mixture_meV_per_atom": 4}, "notes_on_the_results": {"notes": ["Through its 4 H, Zr shares edges with 2 Zr, and corners with 8 Zr (Zr–H–Zr 103 to 126°). That count leaves out Ga.", "The ZrGa₂ in the mixture lies 26 meV per atom below a measured form, which is in space group Cmmm (COD 1522709).", "The relaxed crystal is itself among the listed phases, one from Alexandria.", "No lower state came from starting with parallel spins.", "Its electrons could fill whole bands, but these overlap the next by at least 0.71 eV."]}, "run_times": {"relaxation_and_ground_state": ["The learned potential PET-MAD, first guess at the structure, which DFT may not use (12 atoms): 12 s on 4 vCPUs (Intel Xeon).", "r²SCAN single point, 5 runs (12 atoms): from 9 s (200 k-points, light settings) to 21 s (540 k-points) on 4 vCPUs (Intel Xeon), summing to 74 s.", "r²SCAN relaxation (12 atoms, 240 k-points, 7 steps): 13 s on 16 vCPUs (Intel Xeon).", "r²SCAN single point with band energies, 2 runs (12 atoms, 280 k-points): 18 s (bands at 256 k-points) and 51 s (bands at 793 k-points) on 16 vCPUs (Intel Xeon).", "r²SCAN single point with band energies, 2 runs (12 atoms, 280 k-points): 19 s (bands at 55 k-points) and 39 s (bands at 51 k-points) on 4 vCPUs (Intel Xeon).", "Together these used 31 vCPU-minutes."]}}